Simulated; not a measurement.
{"formula": "Cu2HfTe2Se", "space_group": "C2/m", "property": "point defect", "of": {"defect": "Cu vacancy", "site": ["Cu", "4i", 0.287, 0, 0.5761]}, "method": {"name": "DD-RSH-CAM supercell at one k-point, with the atoms held where r²SCAN left them after a search in PBEsol, and corrected for its size", "program": "VASP 6.6.1, with our DFT code for the band gap and the permittivities, and pydefect 0.10.1 for the correction"}, "notes": ["A shallow level's depth isn't the hybrid's own, since the model takes its mass and permittivity from the study in r²SCAN.", "The remaining notes are on the crystal's structure and ground state.", "r²SCAN puts Cu's and Ag's filled d levels too high, so such a compound's gap is typically 0.6 to 1.1 eV too narrow, and can close."], "caution": "Some of these results are doubtful; see the notes after them.", "values": {"host_band_gap_eV": 0.99, "stable_charges": [0, -1], "transition_levels": [{"charges": "0/-1", "above_valence_band_eV": 0.02, "below_conduction_band_eV": 0.97, "kind": "shallow acceptor"}]}, "structure": {"cell": {"a": 19.885, "b": 4.021, "c": 7.238, "beta": 98.39}, "sites": [["Cu", "4i", 0.0451, 0, 0.1569], ["Cu", "4i", 0.287, 0, 0.5761], ["Hf", "4i", 0.3579, 0, 0.9488], ["Te", "4i", 0.2498, 0, 0.2166], ["Te", "4i", 0.419, 0, 0.6294], ["Se", "4i", 0.083, 0, 0.854]], "relaxed_in": "r²SCAN", "starting_structure": "a calculated one from the Open Quantum Materials Database"}, "ground_state": {"method": "r²SCAN", "program": "our DFT code", "energy_above_hull_meV_per_atom": 14, "magnetic_order": "none"}, "notes_on_the_results": {"notes": ["Charges from +1 to −1 were calculated, in a supercell of 48 atoms whose images lie 10.8 Å apart. There, at one mean-value k-point, away from Γ, VASP relaxed eight defect structures with PBEsol, and then, with r²SCAN, the best at each charge that the defect held. A relaxation stops, often at its first step in the second functional, once it is predicted to gain under 4 meV more in the first or 8 meV in the second, and that gain is counted. One that runs out of steps may have up to 50 meV left. The size correction (after Kumagai and Oba) uses a static permittivity of 11 to 20 by axis. Of two sites it is on the one that is lowest at a charge of −1, by 0.49 eV in PBEsol. Its other charges were started only there, and on another site its levels may differ.", "VASP then ran DD-RSH-CAM on two of the defect's structures and on the perfect cell, with the atoms held. Those are the states that were stable in r²SCAN or might become so, and the hybrid hasn't tested any other charge. The valence-band top is the perfect cell's highest level, moved by r²SCAN's step from its k-point to the true top, and the gap of 1.0 eV is DD-RSH-CAM's by our DFT code. These values leave out spin–orbit coupling, which narrows the ground state's gap by 0.09 eV. DD-RSH-CAM's share of exact exchange falls from 100% at short range to 9% at long range, which is the inverse of the crystal's electronic permittivity, and is half way between at 0.4 Å. Where a band edge is made of d levels whose shell isn't full, DD-RSH-CAM's gap can be far too wide: by 1 to 3 eV in the monoxides from MnO to NiO (Liu et al., 2020, J. Phys.: Condens. Matter 32, 015502). In our tests it is 0.7 eV too wide in TiO₂, whose shell is empty, and in LiCoO₂, whose cobalt has no moment, it is 6.5 eV where HSE06 gives 4.2. In our tests DD-RSH-CAM gives Cu₂O its measured gap, but makes those of CuCl, CuBr and CuI 0.5 to 0.8 eV too wide.", "As the Fermi level rises through the gap, the defect's charge goes from 0 to −1. (0/−1) is shallow: no deeper state of its hole was found, and a hydrogen-like model with a calculated band mass of 0.35 free-electron masses binds it by roughly 0.024 eV. No positive state was found to be stable in the gap.", "Counting from the valence-band top, the study from r²SCAN's energies, in HSE06's gap of 0.9 eV, has (0/−1) shallow, about 0.024 eV from the valence-band top by a hydrogen-like model.", "At a charge of −1, its 4 nearest Te (at first 2.60 to 2.67 Å away) move about 0.05 Å inwards, its 2 nearest Cu (at first 2.64 Å away) move by under 0.05 Å on average, and its nearest Hf (at first 2.86 Å away) moves about 0.05 Å inwards.", "In DD-RSH-CAM some of the charge is in a band at a charge of 0, so that state is left out.", "These further numbers aren't settled. A state at a charge of 0 isn't counted, since some of the charge is in a band. If it is counted, then by DD-RSH-CAM's own states, at 0 and −1, (0/−1) lies 0.04 eV above the valence-band top. The energy of so spread a hole depends on the cell. At its one k-point, the perfect crystal's highest filled level lies 0.33 eV below the valence-band top, and the hole gains up to 0.16 eV by exchange with itself."], "on_the_method": {"known_error": "This sort of defect wasn't checked systematically, but donors' levels deeper than 0.1 eV were 0.4 eV from measured ones on average, and anion vacancies' 0.2 eV."}}, "run_times": {"this_property": ["Our DFT code, r²SCAN DFPT permittivity and Born charges with their ground state (12 atoms, 135 k-points, 375-point k-mesh for the density and further k-points of its own for the field's response): 5.2 min on 16 vCPUs (Intel Xeon).", "Our DFT code, RPA@r²SCAN dielectric matrix at one q-point with its ground state (12 atoms, 4 k-points, 1,194 empty bands, 150 eV screening cutoff): 44 s on 16 vCPUs (AMD EPYC).", "Our DFT code, DD-RSH-CAM single point, 2 runs (12 atoms, 64 k-points): 3.2 to 3.8 min each on 16 vCPUs (AMD EPYC).", "Our DFT code, DD-RSH-CAM's screened stand-in single point with band energies (12 atoms, 64 k-points, bands at 4 k-points): 5.2 min on 16 vCPUs (AMD EPYC).", "Our DFT code, r²SCAN single point (12 atoms, 36 k-points): 14 s on 4 vCPUs (AMD EPYC).", "Our DFT code, HSE06 single point with band energies (12 atoms, 64 k-points, bands at 4 k-points): 6.8 min on 16 vCPUs (AMD EPYC).", "Our DFT code, HSE06 single point (12 atoms, 64 k-points): 3.2 min on 16 vCPUs (AMD EPYC).", "Our DFT code, r²SCAN single point with band energies (12 atoms, 80 k-points, bands at 4 k-points): 19 s on 4 vCPUs (AMD EPYC).", "Our DFT code, r²SCAN DFPT Γ-point phonons, permittivity and Born charges with their ground state (12 atoms, 135 k-points, 375-point k-mesh for the density and further k-points of its own for the field's response): 5.8 min on 16 vCPUs (AMD EPYC).", "pydefect, finite-size charge corrections, 8 runs: 2 to 3 s each on 4 vCPUs, summing to 19 s.", "Its runs, timed or not, include those on the perfect crystal, and the semilocal search for the defect's structures."]}}